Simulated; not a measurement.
{"formula": "Ag4P2S7", "space_group": "C2/c", "property": "vacancy", "of": {"defect": "S vacancy", "charge": 0}, "method": {"name": "r²SCAN supercell, relaxed in a fixed cell", "program": "dft", "known_error": "In 25 pure metals the vacancy's energy was 0.3 eV from the measured one on average and up to 1.1 eV off, and five vacancies other than O's in compounds with a gap were 0.2 to 1.1 eV too low; no alloy or metallic compound was checked, and of magnetic compounds only two oxides, whose O vacancies were 0.3 and 0.9 eV too high."}, "notes": ["Only the neutral defect was calculated, though in a crystal with a gap a charged one may cost less.", "An element's sites are numbered in the order in which the structure lists them.", "The remaining notes are on the crystal's structure and ground state.", "r²SCAN puts Cu's and Ag's filled d levels too high, so such a compound's gap is typically 0.6 to 1.1 eV too narrow, and can close."], "structure": {"cell": {"a": 10.881, "b": 6.547, "c": 16.333, "beta": 106.73}, "sites": [["Ag", "8f", 0.0394, 0.2153, 0.0538], ["Ag", "8f", 0.2421, 0.2084, 0.662], ["P", "8f", 0.1088, 0.1779, 0.8567], ["S", "4e", 0, -0.0024, 0.25], ["S", "8f", 0.0047, 0.3654, 0.5993], ["S", "8f", 0.1731, 0.064, 0.4359], ["S", "8f", 0.2439, 0.1786, 0.1766]], "relaxed_in": "r²SCAN", "starting_structure": "a measured one from the Crystallography Open Database"}, "values": {"formation_energy_with_its_atom_put_in_its_element_eV": null, "element_as": null, "change_of_net_moment_muB": null}, "ground_state": {"method": "r²SCAN", "program": "dft", "energy_above_hull_meV_per_atom": 0, "magnetic_order": "none"}, "notes_on_the_results": {"notes": ["Its energy isn't settled. Of the 54 atoms over 5.1 Å away, it moves 3 by more than the 0.5 Å that is allowed. The largest such move is S's 0.96 Å, so the supercell may be too small for it, or the crystal unstable. In a supercell of 78 atoms that repeats every 10.9 Å, the calculation gave 0.80 eV for the vacancy on S3, against orthorhombic S₈ (space group Fddd). A lone vacancy's energy in this crystal may be very different, so nothing here counts as a value. A learned potential (PET-OMat) gave DFT its first guess."]}, "run_times": {"this_property": ["The learned potential PET-OMat, relaxations of a supercell with a vacancy (77 atoms, 4 defect positions): 80 s on 16 vCPUs (Intel Xeon).", "r²SCAN relaxation in a fixed cell, 11 runs (3 k-points): from 25 s (77 atoms, 5 steps) to 70 s (77 atoms, 7 steps) on 16 vCPUs, summing to 6.8 min.", "r²SCAN single point, 27 runs: from 10 s (77 atoms, 3 k-points) to 48 s (77 atoms, 3 k-points, spin-polarised) on 16 vCPUs, summing to 11 min.", "r²SCAN single point (26 atoms, 9 k-points): 7 s on 4 vCPUs (Intel Xeon).", "Together these used 5.2 vCPU-hours.", "Its runs, timed or not, include those on the perfect crystal, but not any shared ones behind its element's energy."]}}